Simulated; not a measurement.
{"formula": "C23H14Br2O", "space_group": "P-1", "property": "Bader charges", "method": {"name": "r²SCAN+rVV10, with Bader's analysis of the density", "program": "our DFT code", "known_error": "In our tests on over 100 crystals, our DFT code's and VASP's mean charges of an element differed by 0.01 e in the median, and by about 0.3 e at most, in perchlorates, where our DFT code's match a calculation with all the electrons."}, "notes": ["Sites are numbered by element in the order of the structure's list, and are given only where an element's atoms differ by 0.05 e or more.", "A Bader charge is not an oxidation state: in a salt it's usually smaller, and in an alloy it also counts how the atoms share the space.", "Our own script averages the atoms' charges, and gives any maximum of the density on a bond between two like atoms of a non-metal or metalloid to those atoms.", "The remaining notes are on the crystal's structure and ground state.", "In a crystal of molecules, the gap in r²SCAN+rVV10 was typically 35 to 45% narrower than by G₀W₀ in our tests."], "values": {"mean_charges_e": {"C": 0.02, "H": 0.07, "O": -1.17, "Br": -0.09}, "charges_of_unlike_sites_e": {"C1": -0.03, "C2": -0.02, "C3": -0.03, "C4": -0.05, "C5": 0.04, "C6": 1.02, "C7": -0.03, "C8": -0.03, "C9": -0.11, "C10": -0.04, "C11": 0.04, "C12": -0.05, "C13": -0.04, "C14": -0.05, "C15": -0.04, "C16": -0.01, "C17": -0.05, "C18": 0.02, "C19": -0.12, "C20": -0.02, "C21": 0.01, "C22": -0.02, "C23": 0.03, "H1": 0.06, "H2": 0.08, "H3": 0.11, "H4": 0.04, "H5": 0.06, "H6": 0.12, "H7": 0.05, "H8": 0.05, "H9": 0.05, "H10": 0.05, "H11": 0.07, "H12": 0.08, "H13": 0.04, "H14": 0.07}, "mean_basin_volumes_Å3": {"C": 10.5, "H": 6.6, "O": 18.8, "Br": 36.0}}, "structure": {"cell": {"a": 9.903, "b": 10.133, "c": 10.522, "alpha": 108.41, "beta": 97.97, "gamma": 113.71}, "sites": [["C", "2i", -0.0006, 0.1536, 0.1496], ["C", "2i", 0.0324, 0.8304, 0.9753], ["C", "2i", 0.0856, 0.2232, 0.966], ["C", "2i", 0.1507, 0.1928, 0.2183], ["C", "2i", 0.1697, 0.8309, 0.4398], ["C", "2i", 0.1796, 0.1682, 0.3488], ["C", "2i", 0.2362, 0.2651, 0.035], ["C", "2i", 0.2293, 0.576, 0.6651], ["C", "2i", 0.2356, 0.747, 0.3696], ["C", "2i", 0.2469, 0.6046, 0.8062], ["C", "2i", 0.2446, 0.9349, 0.5826], ["C", "2i", 0.2695, 0.2518, 0.1614], ["C", "2i", 0.2813, 0.4792, 0.5861], ["C", "2i", 0.3143, 0.5334, 0.8671], ["C", "2i", 0.3403, 0.2071, 0.4221], ["C", "2i", 0.3507, 0.4081, 0.6463], ["C", "2i", 0.3651, 0.4357, 0.7877], ["C", "2i", 0.378, 0.7605, 0.436], ["C", "2i", 0.3813, 0.9493, 0.6509], ["C", "2i", 0.4066, 0.1233, 0.3514], ["C", "2i", 0.4142, 0.3117, 0.5667], ["C", "2i", 0.4473, 0.6742, 0.367], ["C", "2i", 0.4532, 0.8652, 0.5819], ["H", "2i", 0.0603, 0.2337, 0.8672], ["H", "2i", 0.0916, 0.891, 0.8049], ["H", "2i", 0.0604, 0.8194, 0.3885], ["H", "2i", 0.1496, 0.8609, 0.0283], ["H", "2i", 0.1759, 0.6301, 0.6166], ["H", "2i", 0.1904, 0.9996, 0.636], ["H", "2i", 0.2059, 0.6798, 0.8678], ["H", "2i", 0.2711, 0.462, 0.4774], ["H", "2i", 0.3247, 0.5525, 0.9762], ["H", "2i", 0.3285, 0.3077, -0.0096], ["H", "2i", 0.3481, 0.0424, 0.2418], ["H", "2i", 0.3878, 0.2869, 0.2152], ["H", "2i", 0.416, 0.3784, 0.8342], ["H", "2i", 0.3866, 0.591, 0.2584], ["O", "2i", 0.0756, 0.1131, 0.3971], ["Br", "2i", 0.1325, 0.6087, 0.1765], ["Br", "2i", 0.4716, 0.0832, 0.8464]], "relaxed_in": "r²SCAN+rVV10", "starting_structure": "a measured one from the Crystallography Open Database"}, "ground_state": {"method": "r²SCAN+rVV10", "program": "our DFT code", "energy_above_hull_meV_per_atom": 199, "magnetic_order": "none"}, "notes_on_the_results": {"notes": ["The basins leave out 3% of the cell, where the density is under 0.001 electrons per bohr³.", "The remaining notes are on the crystal's structure and ground state.", "Its volume ends 6% smaller than in the measured structure from which it began. The calculation leaves out thermal and zero-point expansion."]}, "run_times": {"this_property": ["Our DFT code, r²SCAN+rVV10 single point with Bader charges (80 atoms, 48 k-points): 2.0 min on 16 vCPUs (Intel Xeon)."]}}